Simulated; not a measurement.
{"formula": "SrAu2In3", "space_group": "C2/m", "property": "orbital make-up of the electronic states", "method": {"name": "r²SCAN, with Löwdin's projections of the states", "program": "our DFT code", "known_error": "In our tests on 61 crystals, our DFT code and VASP agreed within 0.05 eV on a centre and 1 point on a share nine times in ten, but another choice of orbitals often changes a share by 10 to 60% of itself, and typically moves a centre by 0.1 eV, or by 0.3 for an early metal's d and 0.7 for a metal's p."}, "notes": ["Our DFT code projects the states on free atoms' orbitals, made orthogonal by Löwdin's method, and our own script averages over energy, so counts and shares are approximate.", "A shell's centre is the mean energy of the middle 80% of its filled states, over all its element's atoms, and its marks are the means around their 10% and 90% points. Its count includes its share of the bonds, so a formally empty shell has one too.", "Energies are from the Fermi level, and states are counted down to −12 eV, or −17 for In 5s and In 5p. A shell may have gaps between its marks, so its centre is a mean and needn't be a level. Weight in a distant band can pull a mark far out, and the centre too.", "Densities of states are of both spins, and are converged to about 5%, except beside narrow peaks and in dips. Those at the Fermi level are averaged over about 0.1 eV, so beside a steep edge they take in its tail.", "The rest of the states lies in shells that aren't named, such as most elements' outer s, or in no orbital, as between the atoms. Most metals' empty p shells aren't projected on, so their neighbours' counts and shares take in part of that weight.", "The empty d shell of Sr is projected on for the shares, and not for the counts.", "The d shell of Sr is wide enough to take in part of the neighbours' states, so its weight at the Fermi level can be too high.", "These states are calculated without spin–orbit coupling, which would split Au 5d and In 5p."], "structure": {"cell": {"a": 18.328, "b": 4.466, "c": 11.268, "beta": 105.45}, "sites": [["Sr", "2a", 0, 0, 0], ["Sr", "4i", 0.1559, 0, 0.7039], ["Au", "4i", 0.2006, 0, 0.1269], ["Au", "4i", 0.3556, 0, 0.5323], ["Au", "4i", 0.468, 0, 0.2044], ["In", "2d", 0, 0.5, 0.5], ["In", "4i", 0.0404, 0, 0.3468], ["In", "4i", 0.2129, 0, 0.3821], ["In", "4i", 0.3276, 0, 0.0359], ["In", "4i", 0.3769, 0, 0.7981]], "relaxed_in": "r²SCAN", "starting_structure": "a calculated one from the Alexandria database"}, "values": {"filled_shells": {"Au 5d": {"electrons_per_atom": 9.6, "centre_eV": -4.88, "lower_mark_eV": -5.8, "upper_mark_eV": -3.9}, "In 5s": {"electrons_per_atom": 1.3, "centre_eV": -5.55, "lower_mark_eV": -8.7, "upper_mark_eV": -1.4}, "In 5p": {"electrons_per_atom": 2.3, "centre_eV": -3.15, "lower_mark_eV": -7.3, "upper_mark_eV": -0.5}}, "states_at_the_fermi_level_per_eV_per_atom": 0.36, "mean_states_per_eV_per_atom_in_ranges_from_the_fermi_level": {"−1.5 to 0 eV": 0.41, "−0.3 to 0 eV": 0.37, "0 to 0.3 eV": 0.34, "0 to 1.5 eV": 0.31}, "shares_at_the_fermi_level_percent": {"In 5p": 53, "Sr 4d": 18, "In 5s": 10, "Au 5d": 7, "the rest": 11}, "states_at_the_fermi_level_per_eV_per_atom_of_its_element": {"Sr 4d": 0.38, "Au 5d": 0.076, "In 5s": 0.072, "In 5p": 0.38}}, "ground_state": {"method": "r²SCAN", "program": "our DFT code", "energy_above_hull_meV_per_atom": 22, "magnetic_order": "none"}, "notes_on_the_results": {"notes": ["Within 1.5 eV of the Fermi level the density of states, per eV and atom and averaged over about 0.1 eV, is highest (0.46) at −0.55 eV. Within 1.5 eV of the Fermi level it is lowest (0.26) at +0.85 eV."]}, "run_times": {"this_property": ["Our DFT code, r²SCAN single point with density of states, 2 runs (18 atoms, 256 k-points, 1,350-point k-mesh for the density of states): 2.8 to 2.9 min each on 16 vCPUs (AMD EPYC).", "Of these, the runs added for the analysis of the shells (methods run: r²SCAN) used 46 vCPU-minutes.", "Of these, the runs added for the analysis of the Fermi level (methods run: r²SCAN) used 44 vCPU-minutes.", "A calculation may also rest on runs that weren't added for it."]}}